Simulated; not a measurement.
{"formula": "Cs3W2Cl9", "space_group": "P6_3/mmc", "property": "band gap", "method": {"name": "HSE06, without phonons or spin–orbit coupling", "program": "dft", "known_error": "In our one test on a magnet of a 4d or 5d metal HSE06's gap was about 2 eV wider than the measured one, and in 44 magnetic insulators of 3d metals it missed by 0.7 eV on average."}, "notes": ["Whether the gap is direct is judged in the zone of the magnetic cell, which is twice as large as the crystal's primitive cell and folds its bands.", "Excitations within a partly filled d shell can absorb light far below this gap.", "Spin–orbit coupling, which is left out, may change this gap.", "An atomic sphere holds only a third to three quarters of a 4d or 5d ion's spin.", "The remaining notes are on the crystal's structure and ground state.", "The magnetic orders were compared without spin–orbit coupling, which is strong on W, and can change which is lowest.", "r²SCAN+U+rVV10 can choose the wrong magnetic order, or give one to a crystal that really has none."], "caution": "The crystal's structure or ground state is in some doubt; see the notes after the results.", "structure": {"cell": {"a": 7.236, "c": 17.91}, "sites": [["Cs", "2b", 0, 0, 0.25], ["Cs", "4f", "1/3", "2/3", 0.0742], ["W", "4f", "1/3", "2/3", 0.6653], ["Cl", "6h", 0.5043, 0.0086, 0.25], ["Cl", "12k", 0.1733, 0.3466, 0.5906]], "relaxed_in": "r²SCAN+U+rVV10 (U = 3 eV on W)", "starting_structure": "a measured one from the Crystallography Open Database"}, "values": {"band_gap_eV": 3.18, "gap_type": "indirect", "least_direct_gap_eV": 3.24, "band_gap_with_spin_orbit_eV": null, "sizes_of_the_largest_moments_within_atomic_spheres_μB": {"W": 1.64}}, "ground_state": {"method": "r²SCAN+U+rVV10", "program": "dft", "energy_above_hull_meV_per_atom": 0, "band_gap_eV": 3.99, "band_gap_with_spin_orbit_eV": 3.79, "magnetic_order": "antiferromagnetic"}, "notes_on_the_results": {"notes": ["HSE06 with spin–orbit coupling isn't set up here for magnets. The change that the coupling makes in r²SCAN+U+rVV10 would leave a gap of 2.97 eV, but what it does to this partly filled shell there needn't hold in HSE06.", "The remaining notes are on the crystal's structure and ground state.", "The lowest calculated mixture of competing phases rests on the fitted energy of W, with which that metal's compounds are usually off by 0.1 eV for each of its atoms, and seldom by over 0.3. Alloys and other metal-rich compounds of W are left out in r²SCAN+U+rVV10, and one of them might lower the mixture.", "The ground state's band edges weren't searched for again with spin–orbit coupling, so its gap with that may be too wide.", "The gap in r²SCAN+U+rVV10 may be too narrow, but a U on Mo or W can also open a gap in a crystal that is really a metal.", "A U works against bonds between atoms of Mo or W, and favours moments in their place: in our tests with r²SCAN, it removed the pairs of MoO₂'s measured structure, and took the real La₂Mo₂O₇ from 9 to 67 meV per atom above the hull. Here such atoms have moments and lie near enough to bond, so those moments, the structure and any gap may be false, and the crystal may seem more stable than it is."]}, "run_times": {"this_property": ["HSE06 single point with band energies (56 atoms, 4 k-points, bands at 3 k-points, spin-polarised): 2.0 min on 32 vCPUs (AMD EPYC).", "PBEsol+U single point (56 atoms, 2 k-points, spin-polarised): 39 s on 4 vCPUs (AMD EPYC).", "HSE06 single point (56 atoms, 4 k-points, spin-polarised): 11 min on 32 vCPUs (AMD EPYC).", "Together these used 7.0 vCPU-hours."]}}